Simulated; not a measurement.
{"formula": "RhSiTe3", "space_group": "R-3", "property": "dielectric response", "method": {"name": "r²SCAN perturbation theory for the field, and r²SCAN+rVV10 finite displacements for the vibrations, at 0 K", "program": "dft", "known_error": "In our tests against measurements, in r²SCAN, electronic permittivities over 5, in transition metals' compounds, were typically 16% too high (12 crystals), and static ones under 20 in those compounds were 13% off (10, mostly measured at room temperature)."}, "notes": ["In our tests on crystals that have gaps under 1.5 eV and no Pb or Bi, the electronic permittivity was up to 40% off.", "The indices and the reflectance, at normal incidence, hold well below the gap and above the vibrations, and the polarisability is by Clausius and Mossotti's relation. A single permittivity is a mean over directions, and the single index and the reflectance follow from the mean electronic permittivity. The principal indices are listed lowest first, and the birefringence is their spread.", "Tensors have x along a and y in the plane of a and b, and a Born tensor is that of the atom at its site's listed position, with a row for each direction of the field.", "The listed frequencies are harmonic, at Γ and transverse, with each degenerate set given once. Stability away from Γ wasn't calculated.", "The values leave out spin–orbit coupling.", "The remaining notes are on the crystal's structure and ground state.", "Without spin–orbit coupling, a narrow gap in r²SCAN+rVV10 of a compound of Sb, Te, Hg or Tl can be too wide as well as too narrow.", "With spin–orbit coupling a gap in r²SCAN+rVV10 is usually too narrow, so it needn't be nearer the real one than the gap without."], "caution": "Some of these results are doubtful; see the notes after them.", "values": {"static_permittivity": 16.0, "electronic_permittivity": 15.4, "ionic_permittivity": 0.61, "refractive_index": 3.93, "principal_refractive_indices": [3.287, 4.211, 4.211], "birefringence": 0.925, "reflectance_below_the_gap": 0.353, "electronic_polarisability_Å3_per_formula_unit": 26.1, "static_permittivity_tensor": [[18.6, 0, 0], [0, 18.6, 0], [0, 0, 10.9]], "electronic_permittivity_tensor": [[17.7, 0, 0], [0, 17.7, 0], [0, 0, 10.8]], "born_charges_e": [{"site": "Rh", "mean": -0.53, "tensor": [[-0.62, 0.07, 0], [-0.07, -0.62, 0], [0, 0, -0.34]]}, {"site": "Si", "mean": 0.87, "tensor": [[1.37, 0.08, 0], [-0.08, 1.37, 0], [0, 0, -0.13]]}, {"site": "Te", "mean": -0.11, "tensor": [[-0.4, -0.16, 0.52], [-0.07, -0.1, -0.53], [0.25, -0.24, 0.16]]}], "infrared_active_frequencies_cm-1": [90, 105, 122, 145, 176, 199, 214, 362], "permittivity_that_each_adds": [0.02, 0.45, 0.02, 0.0, 0.0, 0.01, 0.01, 0.11], "other_optical_frequencies_cm-1": [87, 101, 107, 134, 139, 150, 195, 197, 356, 503], "highest_polar_longitudinal_frequency_cm-1": 364}, "structure": {"cell": {"a": 6.754, "c": 20.093}, "sites": [["Rh", "6c", 0, 0, 0.1654], ["Si", "6c", 0, 0, 0.4435], ["Te", "18f", 0.0039, 0.3718, 0.4196]], "relaxed_in": "r²SCAN+rVV10", "starting_structure": "a calculated one from the Alexandria database"}, "ground_state": {"method": "r²SCAN+rVV10", "program": "dft", "energy_above_hull_meV_per_atom": 31, "magnetic_order": "none"}, "notes_on_the_results": {"notes": ["The least direct gap is only 0.87 eV in r²SCAN+rVV10, whose gaps are usually too narrow, so the electronic permittivity and the figures that grow with it may be too large. In our tests r²SCAN's ε∞ was 7% above measurement in GaAs, but 29% in Cu₂O, whose band edge has d states.", "Of the 0.61 that the ions add to the mean permittivity, 0.45 comes from the vibration at 105 cm⁻¹ (kinetic energy 95% Te) and 0.11 from that at 362 cm⁻¹ (87% Si and 13% Te). The polar vibrations' mean frequency, weighted by what each adds and taken over inverse squares, is 117 cm⁻¹.", "The lowest optical vibration's kinetic energy is 74% Te and 26% Rh, and the highest one's 99% Si.", "The structure's symmetry forbids piezoelectricity."]}, "run_times": {"this_property": ["r²SCAN+rVV10 finite-difference Γ-point phonons with their ground state (10 atoms, 98 k-points): 71 s on 16 vCPUs (Intel Xeon).", "r²SCAN DFPT permittivity and Born charges with their ground state (10 atoms, 98 k-points, further k-points of its own for the field's response): 52 s on 16 vCPUs (Intel Xeon).", "Together these used 33 vCPU-minutes."]}}